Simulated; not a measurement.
{"formula": "YAc(AsO4)2", "space_group": "I-4", "property": "band gap", "method": {"name": "HSE06, without phonons or spin–orbit coupling, but for the values that name the coupling", "program": "dft", "known_error": "In our tests on crystals other than halides to which it gave 4 to 6 eV, HSE06 missed 14 measured band gaps by 0.4 eV on average, nearly always too narrow, and 28 edges of absorption by as much, either way."}, "notes": ["The change that spin–orbit coupling makes to the gap is from HSE06 made self-consistent with it."], "values": {"band_gap_eV": 5.87, "gap_type": "direct", "valence_top_at": "Γ", "conduction_bottom_at": "Γ", "least_direct_gap_eV": 5.87, "band_gap_with_spin_orbit_eV": 5.79, "least_direct_gap_with_spin_orbit_eV": 5.79}, "structure": {"cell": {"a": 5.148, "c": 11.781}, "sites": [["Y", "2a", 0, 0, 0], ["Ac", "2c", 0, 0.5, 0.25], ["As", "2b", 0, 0, 0.5], ["As", "2d", 0, 0.5, 0.75], ["O", "8g", 0.1178, 0.2524, 0.8301], ["O", "8g", 0.1468, 0.7552, 0.4281]], "relaxed_in": "r²SCAN", "starting_structure": "a calculated one from the Alexandria database"}, "ground_state": {"method": "r²SCAN", "program": "dft", "energy_above_hull_meV_per_atom": 56, "band_gap_eV": 4.7, "band_gap_with_spin_orbit_eV": 4.63, "magnetic_order": "none"}, "run_times": {"this_property": ["HSE06 single point with band energies (12 atoms, 32 k-points, bands at 4 k-points): 10 s on 16 vCPUs (AMD EPYC).", "HSE06 single point (12 atoms, 32 k-points): 7 s on 16 vCPUs (AMD EPYC).", "HSE06+SOC single point (12 atoms, 32 k-points): 1.9 min on 32 vCPUs (Intel Xeon).", "Together these used 66 vCPU-minutes."]}}